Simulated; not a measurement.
{"formula": "Li6NBr2Cl", "space_group": "I4/m", "property": "relaxed structure and formation energy", "method": {"name": "r²SCAN", "program": "dft", "known_error": "On compounds other than oxides and halides in our tests, it missed measured formation enthalpies by 0.06 eV per atom and volumes by 1.6% on average. Its competing phases and elements may have used any of our builds. Put on one zero, their energies agreed within 0.13 meV per atom in nine of ten, but about one magnetic run in fifty ended in another state."}, "notes": ["A learned potential took the relaxation's first steps, and DFT finished it. No distortion of lower symmetry was looked for, except any that an order of spins or orbitals brings, so the crystal may be unstable against one.", "The hull is built from a list of measured and predicted phases of these elements, in the same method. Most of those were relaxed by a learned potential and then loosely by DFT, which in a few left the potential's cell as it was.", "A label such as Li1 counts that element's sites, in the structure's order.", "The formation energy is relative to bcc Li, N₂ molecules, solid Br₂ and Cl₂ molecules.", "Our list of phases has no other structure of this formula, so none was compared.", "The gap in r²SCAN is typically 20 to 30% too narrow, by our tests."], "values": {"formation_energy_eV_per_atom": -1.282, "energy_above_hull_meV_per_atom": 27, "cohesive_energy_eV_per_atom": 3.1, "band_gap_eV": 2.9, "gap_is_direct": false, "least_direct_gap_eV": 3.03, "density_g_per_cm3": 2.51, "volume_Å3_per_atom": 16.6, "magnetic_order": "none", "dimensions_of_bonding": 3, "is_polar": false, "nearest_neighbours_Å": {"Li–N": 1.9, "Li–Cl": 2.46, "Li–Br": 2.72}, "neighbours": {"Li1": "1 N at 1.90 Å, 1 Cl at 2.46 Å, 4 Li at 2.70 Å and 4 Br at 3.10 Å [LiNClBr₄ octahedron, uneven bonds, angles 85 to 95°]", "Li2": "1 N at 1.91 Å, 1 Cl at 2.61 Å, 4 Li at 2.70 Å and 2 Br at 2.72 Å", "N": "6 Li (2 at 1.90 and 4 at 1.91 Å)", "Br": "8 Li (4 at 2.72 and 4 at 3.10 Å)", "Cl": "6 Li (2 at 2.46 and 4 at 2.61 Å)"}, "lowest_mixture_of_other_formulas": [{"formula": "Li5NBr2", "space_group": "Immm", "share_of_atoms": 0.8, "formation_energy_eV_per_atom": -1.119, "structure_is_from": "the Materials Project"}, {"formula": "LiCl", "space_group": "Fm-3m", "share_of_atoms": 0.2, "formation_energy_eV_per_atom": -2.071, "structure_is_from": "the Materials Project"}], "energy_above_that_mixture_meV_per_atom": 27}, "structure": {"cell": {"a": 6.167, "c": 8.728}, "sites": [["Li", "4e", 0, 0, 0.2178], ["Li", "8h", 0.1407, 0.2763, 0], ["N", "2a", 0, 0, 0], ["Br", "4d", 0, 0.5, 0.25], ["Cl", "2b", 0, 0, 0.5]], "relaxed_in": "r²SCAN", "before_relaxation": {"source": "a calculated one, made by putting other elements into a structure from the Materials Project or the Crystallography Open Database and relaxing it with the learned potential PET-OMat", "space_group": "I4/m", "cell": {"a": 6.197, "c": 8.806}, "sites": [["Li", "4e", 0, 0, 0.2174], ["Li", "8h", 0.1435, 0.275, 0], ["N", "2a", 0, 0, 0], ["Br", "4d", 0, 0.5, 0.25], ["Cl", "2b", 0, 0, 0.5]]}}, "notes_on_the_results": {"notes": ["Through its 1 N, 4 Br and 1 Cl, Li1 shares edges with 12 Li, and corners with 14 Li (Li–N/Br/Cl–Li 113 to 180°). Through its 1 N, 2 Br and 1 Cl, Li2 shares edges with 5 Li, and corners with 14 Li (Li–N/Cl/Br–Li 90 to 180°).", "No moments survive from a start with parallel spins.", "The band gap is indirect, from the zone-boundary point k = (0.5, 0.5, 0) to Γ. The least direct gap lies at Γ. Here k is in the reciprocal axes of the conventional cell."]}, "run_times": {"relaxation_and_ground_state": ["The learned potential PET-MAD, first guess at the structure, which DFT may not use (10 atoms): 16 s on 4 vCPUs (Intel Xeon).", "r²SCAN single point, 2 runs (10 atoms): 8 s (4×4×4 k-mesh, spin-polarised) and 10 s (6×6×6 k-mesh) on 4 vCPUs (Intel Xeon).", "r²SCAN relaxation (10 atoms, 4×4×4 k-mesh, 5 steps): 9 s on 4 vCPUs (Intel Xeon).", "r²SCAN single point with band energies, 3 runs (10 atoms, 4×4×4 k-mesh): from 6 s (bands at 17 k-points) to 8 s (bands at 62 k-points) on 4 vCPUs (Intel Xeon), summing to 21 s.", "Together these used 4.3 vCPU-minutes."]}}